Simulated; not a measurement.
{"formula": "Sc3Mg2Cu2", "space_group": "Cmmm", "property": "magnetic moments under pressure", "method": {"name": "r²SCAN, from cells of slightly less and more volume with the shape and atoms relaxed, at 0 K", "program": "dft", "known_error": "In our tests of r²SCAN on three strongly magnetic metals, the net moment's fall with pressure was within 12% of the measured one in two of them, but three times too small in YFe₂, and in 29 crystals whose d ln m/d ln V was 1 or more, another meta-GGA found no magnetic order in half, and typically differed by a factor of two in the rest."}, "caution": "The crystal's structure or ground state is in some doubt; see the notes after the results.", "structure": {"cell": {"a": 4.22, "b": 20.111, "c": 3.293}, "sites": [["Sc", "2a", 0, 0, 0], ["Sc", "4i", 0, 0.1759, 0], ["Mg", "4j", 0, 0.4167, 0.5], ["Cu", "4j", 0, 0.2829, 0.5]], "relaxed_in": "r²SCAN", "starting_structure": "a calculated one from the Alexandria database"}, "values": {"log_moment_slope_with_log_volume": 1.53, "hydrostatic_bulk_modulus_GPa": 60.2}, "ground_state": {"method": "r²SCAN", "program": "dft", "energy_above_hull_meV_per_atom": 38, "magnetic_order": "ferromagnetic", "kind_of_order_is_decided_in_this_method": false}, "notes_on_the_results": {"notes": ["With 2% less and more volume (steps of 0.02 in ln V), and the shape and atoms relaxed, in the same magnetic order, the pressure changes by +1.25 and −1.16 GPa, which is a bulk modulus of 60.2 GPa. Each 1% of volume changes a by 0.10%, b by 0.41% and c by 0.49%.", "The integral of the spin density's size, which is 0.09 μB per atom, changes by −3.03% when squeezed and by +3.11% when stretched, so d ln m/d ln V is 1.53. The net moment changes by −0.023 and +0.023 μB per formula unit.", "The remaining notes are on the crystal's structure and ground state.", "The magnetic order is undecided, since the lowest states are too close to rank with confidence. DFT often gives a metal weak moments that the real one lacks, so this one's may not be real."]}, "run_times": {"this_property": ["r²SCAN relaxation in a fixed cell, 8 runs (7 atoms, 640 k-points, spin-polarised): from 16 s (3 steps) to 68 s (4 steps) on 16 vCPUs, summing to 5.0 min."]}}